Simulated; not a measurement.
{"formula": "PdPtS2", "space_group": "Pmmm", "property": "orbital make-up of the electronic states", "method": {"name": "r²SCAN, with Löwdin's projections of the states", "program": "our DFT code", "known_error": "In our tests on 61 crystals, our DFT code and VASP agreed within 0.05 eV on a centre and 1 point on a share nine times in ten, but another choice of orbitals often changes a share by 10 to 60% of itself, and typically moves a centre by 0.1 eV, or by 0.3 for an early metal's d and 0.7 for a metal's p."}, "notes": ["Our DFT code projects the states on free atoms' orbitals, made orthogonal by Löwdin's method, and our own script averages over energy, so counts and shares are approximate.", "A shell's centre is the mean energy of the middle 80% of its filled states, over all its element's atoms, and its marks are the means around their 10% and 90% points. Its count includes its share of the bonds, so a formally empty shell has one too.", "Energies are from the valence-band top, and states are counted down to −12 eV, or −17 for S 3p. A shell may have gaps between its marks, so its centre is a mean and needn't be a level. Weight in a distant band can pull a mark far out, and the centre too.", "The shares of the highest filled and the lowest empty state are means over any states that are degenerate with them. Those within 0.3 eV can differ, since a flatter band nearby can outweigh that state.", "The rest of the states lies in shells that aren't named, such as most elements' outer s, or in no orbital, as between the atoms. Most metals' empty p shells aren't projected on, so their neighbours' counts and shares take in part of that weight.", "These states are calculated without spin–orbit coupling, which would split Pt 5d, and could mix or swap the make-up of the band edges.", "The remaining notes are on the crystal's structure and ground state.", "The ground state's two gaps alone don't show whether spin–orbit coupling has inverted the bands."], "caution": "The crystal's structure or ground state is in some doubt; see the notes after the results.", "structure": {"cell": {"a": 3.497, "b": 3.496, "c": 6.142}, "sites": [["Pd", "1a", 0, 0, 0], ["Pt", "1h", 0.5, 0.5, 0.5], ["S", "2s", 0.5, 0, 0.2523]], "relaxed_in": "r²SCAN", "starting_structure": "a calculated one from the Open Quantum Materials Database"}, "values": {"filled_shells": {"Pd 4d": {"electrons_per_atom": 8.9, "centre_eV": -2.75, "lower_mark_eV": -5.6, "upper_mark_eV": -1.2}, "Pt 5d": {"electrons_per_atom": 8.6, "centre_eV": -2.82, "lower_mark_eV": -6.1, "upper_mark_eV": -0.9}, "S 3p": {"electrons_per_atom": 4.4, "centre_eV": -4.31, "lower_mark_eV": -6.8, "upper_mark_eV": -1.0}}, "shares_within_0.3_eV_of_the_valence_band_top_percent": {"Pt 5d": 45, "S 3p": 25, "Pd 4d": 19, "the rest": 11}, "shares_within_0.3_eV_of_the_conduction_band_bottom_percent": {"Pd 4d": 40, "Pt 5d": 26, "S 3p": 11, "the rest": 23}, "shares_of_the_highest_filled_state_percent": {"S 3p": 57, "Pt 5d": 40, "the rest": 3}, "shares_of_the_lowest_empty_state_percent": {"Pd 4d": 43, "Pt 5d": 30, "S 3p": 1, "the rest": 26}}, "ground_state": {"method": "r²SCAN", "program": "our DFT code", "energy_above_hull_meV_per_atom": 3, "magnetic_order": "none"}, "notes_on_the_results": {"notes": ["The remaining notes are on the crystal's structure and ground state.", "In r²SCAN, a gap as narrow as this crystal's is often half the real one, or less."]}, "run_times": {"this_property": ["Our DFT code, r²SCAN single point with density of states (4 atoms, 405 k-points, 2,304-point k-mesh for the density of states): 15 s on 4 vCPUs (AMD EPYC)."]}}